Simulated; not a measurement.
{"formula": "Na3SmBr6", "space_group": "R-3", "property": "infrared spectrum", "method": {"name": "r²SCAN+rVV10, from the harmonic vibrations at Γ and the Born charges, with the response to a field in r²SCAN", "program": "our DFT code", "known_error": "In our tests of r²SCAN on 200 measured infrared and Raman lines of 41 crystals, half of the frequencies were within 1.6% and nine in ten within 7%, soft ones worst, but no intensity was compared with a measurement; none of those tests used our PAW files with 4f in the core."}, "notes": ["By symmetry, the optical modes are 4Ag + 4Eg, seen in Raman spectra alone; and 5Au + 5Eu, seen in infrared spectra alone.", "Only a few kinds of bond are examined in naming a mode's motion, so it may also stretch others.", "The lines are at their harmonic, transverse frequencies. Stability away from Γ wasn't calculated. Intensities are areas, averaged over directions and for a mole of the formula as it's written. A relative one has the largest as 100, and is null where symmetry forbids the line. Brackets give the direction of the field that is absorbed. Only the main shares of the kinetic energy are given.", "The remaining notes are on the crystal's structure and ground state.", "Sm is calculated as trivalent, with its 4f electrons held in the core, so their moment and levels are left out. Its PAW file is pslibrary's, regenerated with an added f projector that was set by agreement with VASP.", "Sm's empty 4f level may really lie below the conduction band, and narrow the gap.", "The gap in r²SCAN+rVV10 is usually too narrow, unless a real 4f level lies inside it."], "caution": "Some of these results are doubtful; see the notes after them.", "structure": {"cell": {"a": 7.297, "c": 20.157}, "sites": [["Na", "3a", 0, 0, 0], ["Na", "6c", 0, 0, 0.3116], ["Sm", "3b", 0, 0, 0.5], ["Br", "18f", 0.0137, 0.3646, 0.252]], "relaxed_in": "r²SCAN+rVV10", "starting_structure": "a calculated one from the Open Quantum Materials Database"}, "values": {"infrared_active_lines": 10, "strongest_line_cm-1": 161, "its_intensity_km_per_mol": 385, "total_intensity_km_per_mol": 1153, "highest_polar_longitudinal_frequency_cm-1": 214, "lines": [{"frequency_cm-1": 52, "symmetry": "Eg", "relative_intensity": null, "raman_active": true, "kinetic_energy": "Br 99%", "motion": "turns SmBr₆ groups"}, {"frequency_cm-1": 54, "symmetry": "Eu (⊥ c)", "relative_intensity": 3, "raman_active": false, "kinetic_energy": "Br 93%", "motion": "bends SmBr₆ groups"}, {"frequency_cm-1": 55, "symmetry": "Au (∥ c)", "relative_intensity": 0, "raman_active": false, "kinetic_energy": "Br 82%, Na 17%", "motion": "bends SmBr₆ groups"}, {"frequency_cm-1": 64, "symmetry": "Eu (⊥ c)", "relative_intensity": 3, "raman_active": false, "kinetic_energy": "Br 58%, Sm 30%", "motion": "bends SmBr₆ groups"}, {"frequency_cm-1": 65, "symmetry": "Ag", "relative_intensity": null, "raman_active": true, "kinetic_energy": "Br 89%", "motion": "turns SmBr₆ groups"}, {"frequency_cm-1": 77, "symmetry": "Au (∥ c)", "relative_intensity": 23, "raman_active": false, "kinetic_energy": "Br 66%, Sm 28%", "motion": "bends SmBr₆ groups"}, {"frequency_cm-1": 80, "symmetry": "Eg", "relative_intensity": null, "raman_active": true, "kinetic_energy": "Br 91%", "motion": "bends SmBr₆ groups"}, {"frequency_cm-1": 84, "symmetry": "Ag", "relative_intensity": null, "raman_active": true, "kinetic_energy": "Br 100%", "motion": "bends SmBr₆ groups"}, {"frequency_cm-1": 134, "symmetry": "Ag", "relative_intensity": null, "raman_active": true, "kinetic_energy": "Na 85%"}, {"frequency_cm-1": 135, "symmetry": "Eg", "relative_intensity": null, "raman_active": true, "kinetic_energy": "Br 90%", "motion": "stretches Sm–Br antisymmetrically"}, {"frequency_cm-1": 137, "symmetry": "Au (∥ c)", "relative_intensity": 7, "raman_active": false, "kinetic_energy": "Na 75%, Br 23%"}, {"frequency_cm-1": 147, "symmetry": "Eu (⊥ c)", "relative_intensity": 35, "raman_active": false, "kinetic_energy": "Na 73%, Br 16%"}, {"frequency_cm-1": 155, "symmetry": "Au (∥ c)", "relative_intensity": 81, "raman_active": false, "kinetic_energy": "Na 52%, Br 45%"}, {"frequency_cm-1": 161, "symmetry": "Eu (⊥ c)", "relative_intensity": 100, "raman_active": false, "kinetic_energy": "Na 47%, Br 35%, Sm 18%"}, {"frequency_cm-1": 165, "symmetry": "Eg", "relative_intensity": null, "raman_active": true, "kinetic_energy": "Na 80%, Br 20%"}, {"frequency_cm-1": 169, "symmetry": "Eu (⊥ c)", "relative_intensity": 45, "raman_active": false, "kinetic_energy": "Na 56%, Br 28%, Sm 16%"}, {"frequency_cm-1": 170, "symmetry": "Ag", "relative_intensity": null, "raman_active": true, "kinetic_energy": "Br 96%", "motion": "stretches Sm–Br symmetrically"}, {"frequency_cm-1": 181, "symmetry": "Au (∥ c)", "relative_intensity": 1, "raman_active": false, "kinetic_energy": "Sm 44%, Na 40%, Br 16%", "motion": "stretches Sm–Br antisymmetrically"}]}, "ground_state": {"method": "r²SCAN+rVV10", "program": "our DFT code", "energy_above_hull_meV_per_atom": 38, "magnetic_order_without_4f_moments": "none"}, "notes_on_the_results": {"notes": ["The second strongest line, at 155 cm⁻¹, is 81% as strong as the strongest, so a small error could make them change places.", "The Born charges, as means over directions and each element's atoms, are 1.16 for Na, 3.63 for Sm and −1.18 for Br. A line's dipole needn't follow from the mean Born charges, since their principal values run from −1.98 to −0.75 for Br.", "The remaining notes are on the crystal's structure and ground state.", "Another structure of this formula, one built by analogy with a form of Na₃GdBr₆, in space group R3, lies 13 meV per atom below the crystal."]}, "run_times": {"this_property": ["Our DFT code, r²SCAN+rVV10 finite-difference Γ-point phonons with their ground state (10 atoms, 50 k-points): 14 min on 16 vCPUs (AMD EPYC).", "Our DFT code, r²SCAN DFPT permittivity and Born charges with their ground state (10 atoms, 50 k-points, 72-point k-mesh for the field's response in a reduced basis, 256-point k-mesh for the sum of the electric susceptibility): 1.9 min on 16 vCPUs (AMD EPYC).", "Together these used 4.1 vCPU-hours."]}}